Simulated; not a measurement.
{"formula": "Co2Ge", "space_group": "Pnma", "property": "lattice thermal conductivity", "of": {"temperature_K": 300}, "method": {"name": "the phonons' Boltzmann equation with three-phonon, four-phonon and isotope scattering but none by electrons or spins, and wave-like tunnelling between branches, on forces from r²SCAN", "program": "The DFT code, phono3py 4.13 and FourPhonon 1.3, with our own scripts for the force constants", "known_error": "In our test on six metals, against the lattice's part in published calculations that have the electrons' scattering, three came within 15% and three were about 2 to 4 times too high, and four carbides and nitrides that we checked for their high values were 4 to 9 times too high."}, "notes": ["The conductivity is a mean over directions, for the perfect lattice as it is at 0 K, whether or not that survives to this temperature.", "The force constants were fitted to the forces in 116 randomly displaced supercells, without the long-range forces of Born charges, which need a gap.", "The forces are those of the ferromagnetic state that was calculated, at 0 K. Heat that the spins carry is left out, and so is their scattering of phonons. That scattering would lower the lattice's part, above all where the spins are disordered.", "In r²SCAN the crystal has no gap, or one of under 0.1 eV. Heat that electrons carry, which is most of a good metal's, is left out, and so is their scattering of phonons. In our test, InAs, InSb and black phosphorus, whose calculated gaps are under 0.1 eV, came within 13% of their measured conductivities. Cu, TiC and θ-TaN came within 15% of the lattice's part in published calculations that have that scattering, but W was 4 times as high. Al was about 2 to 3.5 times as high as published even without it. TiN, HfN, TaC and NbC, which were checked for their high values, were 4 to 9 times as high as published lattice parts.", "The strongest bonds set the cubic forces' share, which says little of a loosely held atom.", "The carriers' medians are weighted by the heat that each mode carries, and that of the free path needn't be the product of the other two. These medians follow whichever modes still carry the heat, so more scattering can raise them.", "Branches are counted from the lowest at each wavevector.", "The phonons' mesh has 693 wavevectors, and a listed mode's share of the heat is that of all its equivalent wavevectors together. The modes nearest Γ also stand for the longer waves that the mesh misses, so their shares, and those of the lowest frequencies, depend on the mesh.", "Tunnelling between branches is in the conductivity, and is left out of the shares of the heat and of the medians.", "The grains' walls are taken to scatter every phonon. The values by axis within one grain have the bulk crystal's tunnelling.", "An element's sites are numbered in the order in which the structure lists them.", "The heat capacity and the diffusivity too are the vibrations' alone.", "The supercells' electrons are smeared by 0.2 eV, which weakens any anomaly that comes from the Fermi surface.", "Wavevectors q are in the reciprocal axes of the conventional cell.", "The remaining notes are on the crystal's structure and ground state.", "r²SCAN puts the magnetic metals Cr, Fe and Co too low in energy beside many of their compounds, so one that has been made can seem unstable, most of all where that element is among its competing phases.", "r²SCAN can give a metal moments that are too large, or that the real one lacks, and can choose the wrong order."], "structure": {"cell": {"a": 4.988, "b": 3.819, "c": 7.144}, "sites": [["Co", "4c", 0.0365, 0.25, 0.2236], ["Co", "4c", 0.1743, 0.25, 0.5624], ["Ge", "4c", 0.2033, 0.25, 0.8954]], "relaxed_in": "r²SCAN", "starting_structure": "a calculated one from the Materials Project"}, "values": {"conductivity_W_per_m_K": 4.3, "conductivity_by_axis_W_per_m_K": {"a": 3.2, "b": 5.4, "c": 4.2}, "isotopically_pure_conductivity_W_per_m_K": 4.3, "conductivity_in_100_nm_grains_W_per_m_K": 3.5, "conductivity_by_axis_within_one_100_nm_grain_W_per_m_K": {"a": 2.7, "b": 4.3, "c": 3.5}, "frequency_below_which_heat_is_carried_in_100_nm_grains_cm-1": {"50%": 101, "90%": 221}, "percent_of_heat_by_the_lowest_three_branches_in_100_nm_grains": 45, "lattice_thermal_diffusivity_mm2_per_s": 1.3, "isochoric_heat_capacity_MJ_per_m3_K": 3.37, "heat_carriers": {"median_free_path_nm": 9.4, "median_speed_km_per_s": 2.5, "median_lifetime_ps": 3.6, "percent_of_heat_capacity_that_carries_half_the_heat": 1.6}, "frequency_below_which_heat_is_carried_cm-1": {"50%": 83, "90%": 212}, "percent_of_heat_by_frequency_cm-1": {"0 to 25": 6, "25 to 50": 22, "50 to 75": 20, "75 to 100": 11, "100 to 125": 8, "125 to 150": 7, "150 to 175": 6, "175 to 200": 8, "200 to 225": 7, "225 to 250": 4, "over 250": 3}, "percent_of_heat_by_branch": {"1": 16, "2": 18, "3": 21, "4": 6, "5": 3, "6": 2, "7 to 36": 35}, "modes_that_carry_the_most_heat": [{"branch": 3, "at": "q = (0, 1/11, 0)", "equivalent_wavevectors": 2, "frequency_cm-1": 46, "speed_km_per_s": 5.7, "lifetime_ps": 24, "percent_of_heat": 3.6}, {"branch": 3, "at": "q = (0, 1/11, 1/7)", "equivalent_wavevectors": 4, "frequency_cm-1": 62, "speed_km_per_s": 5.8, "lifetime_ps": 12, "percent_of_heat": 2.9}, {"branch": 3, "at": "q = (1/9, 1/11, 1/7)", "equivalent_wavevectors": 8, "frequency_cm-1": 71, "speed_km_per_s": 5.2, "lifetime_ps": 7.8, "percent_of_heat": 2.7}, {"branch": 3, "at": "q = (1/9, 1/11, 0)", "equivalent_wavevectors": 4, "frequency_cm-1": 60, "speed_km_per_s": 5.4, "lifetime_ps": 10, "percent_of_heat": 2.2}, {"branch": 3, "at": "q = (0, 0, 1/7)", "equivalent_wavevectors": 2, "frequency_cm-1": 39, "speed_km_per_s": 5.7, "lifetime_ps": 17, "percent_of_heat": 2.0}, {"branch": 3, "at": "q = (1/9, 0, 1/7)", "equivalent_wavevectors": 4, "frequency_cm-1": 53, "speed_km_per_s": 5.0, "lifetime_ps": 9.6, "percent_of_heat": 1.7}, {"branch": 3, "at": "q = (1/9, 0, 0)", "equivalent_wavevectors": 2, "frequency_cm-1": 40, "speed_km_per_s": 5.1, "lifetime_ps": 14, "percent_of_heat": 1.5}, {"branch": 2, "at": "q = (0, 0, 1/7)", "equivalent_wavevectors": 2, "frequency_cm-1": 22, "speed_km_per_s": 3.2, "lifetime_ps": 40, "percent_of_heat": 1.5}], "heat_capacity_weighted_anharmonic_linewidth_percent_of_frequency": 2.0, "cubic_forces_at_classical_thermal_displacements_percent_of_harmonic": 19, "four_phonon_percent_of_heat_carrying_phonons_scattering": 7, "tunnelling_percent_of_conductivity": 9}, "ground_state": {"method": "r²SCAN", "program": "dft", "energy_above_hull_meV_per_atom": 81, "magnetic_order": "ferromagnetic"}, "notes_on_the_results": {"notes": ["The conductivity would be 7% higher without four-phonon scattering, and unchanged in the relaxation-time approximation.", "Our own correction for the longest sound waves, which phono3py's mesh samples poorly, gives 11% of the conductivity.", "Tunnelling isn't calculated again for the mean values without four-phonon scattering, with one isotope of each element and in grains, but is held at 0.38 W/(m K).", "By the fitted force constants, the lowest optical mode at Γ is 87 cm⁻¹, moving the atoms mostly along a, with 50% of its kinetic energy on Co (48% on Co2) and 50% on Ge; and the lowest mode of the waves that double the cell, at q = (0, 0, 1/2), is 55 cm⁻¹, moving the atoms mostly along a, with 60% of its kinetic energy on Co (33% on Co2 and 26% on Co1) and 40% on Ge.", "A separate calculation of its harmonic spectrum, by frozen waves, found no imaginary mode at its own wavevectors."]}, "run_times": {"this_property": ["Drawing of randomly displaced supercells: 2 s on 4 vCPUs (AMD EPYC).", "r²SCAN single point, 122 runs (spin-polarised): from 38 s (36 atoms, 36 k-points) to 8.1 min (60 atoms, 42 k-points) on 16 vCPUs (AMD EPYC), summing to 5.0 h.", "phono3py and FourPhonon, phonon Boltzmann transport with three-phonon scattering and randomly sampled four-phonon processes, after a fit of force constants to given forces (12 atoms, 693 three-phonon q-points): 3.2 min on 16 vCPUs (AMD EPYC).", "Together these used 80 vCPU-hours."]}}